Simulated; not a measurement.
{"formula": "NaI·2H2O", "space_group": "P-1", "property": "electronic permittivity and Born charges", "method": {"name": "HSE06 perturbation theory, with the ions held, on the structure from r²SCAN+rVV10", "program": "dft", "known_error": "In our tests of HSE06 on 19 crystals without moments, the electronic permittivity was typically 2% from the measured one, and at worst 35% too low, but no tested crystal was molecular or hydrogen-bonded."}, "notes": ["The indices and the reflectance, at normal incidence, hold well below the gap and above the vibrations, and the polarisability is by Clausius and Mossotti's relation. A single permittivity is a mean over directions, and the single index and the reflectance follow from the mean electronic permittivity. The principal indices are listed lowest first, and the birefringence is their spread.", "Tensors have x along a and y in the plane of a and b, and a Born tensor is that of the atom at its site's listed position, with a row for each direction of the field. An element's sites are numbered in the structure's order.", "The structure's stability wasn't tested in HSE06.", "The values leave out spin–orbit coupling.", "The remaining notes are on the crystal's structure and ground state.", "The gap in r²SCAN+rVV10 is typically 20 to 30% too narrow, by our tests.", "With spin–orbit coupling a gap in r²SCAN+rVV10 is usually too narrow, so it needn't be nearer the real one than the gap without."], "caution": "Some of these results are doubtful; see the notes after them.", "values": {"electronic_permittivity": 2.53, "refractive_index": 1.59, "principal_refractive_indices": [1.575, 1.585, 1.608], "birefringence": 0.032, "reflectance_below_the_gap": 0.052, "electronic_polarisability_Å3_per_formula_unit": 9.52, "electronic_permittivity_tensor": [[2.51, 0.01, -0.01], [0.01, 2.49, 0], [-0.01, 0, 2.58]], "born_charges_e": [{"site": "Na", "mean": 1.14, "tensor": [[1.06, -0.02, -0.06], [0.01, 1.19, 0], [-0.08, 0.01, 1.16]]}, {"site": "O1", "mean": -1.1, "tensor": [[-1.17, -0.25, 0.18], [-0.24, -1.09, 0.17], [0.19, 0.17, -1.06]]}, {"site": "O2", "mean": -1.09, "tensor": [[-1.04, 0.14, -0.16], [0.16, -1.2, -0.17], [-0.12, -0.19, -1.04]]}, {"site": "H1", "mean": 0.53, "tensor": [[0.45, 0.04, -0.32], [0.06, 0.35, -0.17], [-0.33, -0.17, 0.79]]}, {"site": "H2", "mean": 0.51, "tensor": [[0.4, 0.06, 0.21], [0.04, 0.44, 0.16], [0.16, 0.17, 0.68]]}, {"site": "H3", "mean": 0.54, "tensor": [[0.62, -0.33, 0.04], [-0.35, 0.69, 0.04], [0.08, 0.02, 0.32]]}, {"site": "H4", "mean": 0.53, "tensor": [[0.75, 0.39, 0.06], [0.37, 0.6, -0.04], [0.06, -0.03, 0.25]]}, {"site": "I", "mean": -1.06, "tensor": [[-1.08, -0.04, 0.05], [-0.05, -0.99, 0.01], [0.04, 0.01, -1.11]]}]}, "structure": {"cell": {"a": 5.857, "b": 7.066, "c": 7.076, "alpha": 109.6, "beta": 98.53, "gamma": 114.44}, "sites": [["Na", "2i", 0.1815, 0.3588, 0.0176], ["O", "2i", 0.2172, 0.7195, 0.2126], ["O", "2i", 0.3802, 0.5133, 0.7894], ["H", "2i", 0.2049, 0.7603, 0.3552], ["H", "2i", 0.2862, 0.3893, 0.6453], ["H", "2i", 0.34, 0.6322, 0.7825], ["H", "2i", 0.3861, 0.8458, 0.2298], ["I", "2i", 0.1318, 0.8768, 0.7223]], "relaxed_in": "r²SCAN+rVV10", "starting_structure": "a measured one from the Crystallography Open Database"}, "ground_state": {"method": "r²SCAN+rVV10", "program": "dft", "energy_above_hull_meV_per_atom": 0, "magnetic_order": "none"}, "notes_on_the_results": {"notes": ["Those differ slightly, which adds to the error of any difference between the runs, and can by itself fail a check.", "The field's k-mesh was a little too coarse. So HSE06's response is corrected by two thirds of the change that r²SCAN shows from that mesh to a converged one, since HSE06's electronic permittivity changed by about that share in our tests. Uncorrected, the mean electronic permittivity is 2.51.", "Light that passes straight through the layers has indices of 1.575 and 1.585, which differ by 0.010."]}, "run_times": {"this_property": ["HSE06 single point (16 atoms, 12 k-points): 9 s on 16 vCPUs (AMD EPYC).", "HSE06 DFPT permittivity and Born charges with their ground state (16 atoms, 12 k-points): 4.2 min on 16 vCPUs (AMD EPYC).", "r²SCAN DFPT permittivity and Born charges with their ground state (16 atoms, 12 k-points): 27 s on 16 vCPUs (AMD EPYC).", "r²SCAN DFPT permittivity and Born charges with their ground state (16 atoms, 48 k-points, further k-points of its own for the field's response): 15 s on 16 vCPUs (AMD EPYC).", "Together these used 81 vCPU-minutes."]}}